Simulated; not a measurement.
{"formula": "MnNi3Zn2", "space_group": "P4/mmm", "property": "magnetic ground state among collinear orders", "method": {"name": "r²SCAN", "program": "dft", "known_error": "On metals of V to Ni other than oxides and halides in our tests, it told rightly whether a magnet has a net moment or is an antiferromagnet in 82 of 96, made strong magnets' net moments 14% too large on average, and gave moments to 13 of 22 that have no magnetic order. Its competing phases and elements may have used any of our builds. Put on one zero, their energies agreed within 0.13 meV per atom in nine of ten, but about one magnetic run in fifty ended in another state."}, "notes": ["The moments are spins alone, and a site's is that within a sphere whose radius is about 0.4 of its atom's shortest bond.", "A label such as Ni1 counts that element's sites, in the structure's order.", "Moments that are too large can reverse the polarisation's sign, as they do in iron.", "In our tests r²SCAN made most magnetic metals' net moments too large, a few by over half. A weak moment can be several times too large, and even a large one may not be real."], "caution": "Some of these results are doubtful; see the notes after them.", "structure": {"cell": {"a": 2.887, "c": 8.52}, "sites": [["Mn", "1a", 0, 0, 0], ["Ni", "1d", 0.5, 0.5, 0.5], ["Ni", "2h", 0.5, 0.5, 0.1686], ["Zn", "2g", 0, 0, 0.3354]], "relaxed_in": "r²SCAN", "starting_structure": "a calculated one from the Alexandria database"}, "values": {"magnetic_order": "ferromagnetic", "kind_of_order_is_decided_in_this_method": true, "net_moment_μB_per_formula_unit": 5.17, "magnetisation_T": 0.85, "site_moments_μB": {"Mn": 3.66, "Ni1": 0.23, "Ni2": 0.69}, "spin_polarisation_at_fermi_level_percent": -2, "list_of_orders": [{"order": "parallel spins", "energy_meV_per_magnetic_atom": 0}, {"order": "spins opposed in none of the Mn–Mn pairs at 2.89 Å and half at 8.50 Å", "energy_meV_per_magnetic_atom": 1.4}, {"order": "spins opposed in none of the Mn–Mn pairs at 2.89 Å and all at 8.50 Å", "energy_meV_per_magnetic_atom": 8.3}, {"order": "spins opposed in 1/4 of the Mn–Mn pairs at 2.89 Å and none at 8.50 Å", "energy_meV_per_magnetic_atom": 49}, {"order": "spins opposed in all of the Mn–Mn pairs at 2.89 Å and none at 8.50 Å", "energy_meV_per_magnetic_atom": 71}]}, "ground_state": {"method": "r²SCAN", "program": "dft", "energy_above_hull_meV_per_atom": 19}, "notes_on_the_results": {"notes": ["By their coarse meshes of k-points, the list's energies can be several meV off.", "The polarisation is averaged over about 0.1 eV, and is negative since it favours the minority spin.", "This is the lowest state found from ten collinear starts. The list's distances and energies, per magnetic atom, are from rougher runs with fewer k-points, on the structure relaxed from parallel spins. With the two compared states relaxed and with the full k-points, the best other state of short period (spins opposed in none of the pairs at 2.89 Å and all at 8.50 Å) lies 9.2 meV per magnetic atom higher. An order that turns over less often, as with two layers up and two down, or unevenly, as with one spin in four, lies closer to parallel spins, at +4.7 meV per magnetic atom with the full k-points, but isn't counted as the best other state. The list leaves out further states, from +59 up. The atoms that count as magnetic here are all of the Mn and 2/3 of the Ni."]}}